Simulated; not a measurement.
{"formula": "V2ZnAl", "space_group": "P4/mmm", "property": "plasma frequency and Fermi velocity", "method": {"name": "r²SCAN", "program": "The DFT code and BoltzTraP2 26.3.1", "known_error": "In our tests on 28 metals, its plasma frequencies missed the measured ones by 13% in the median and were mostly too high, most of all in the magnets Fe and FeSn, at 1.7 and 2.6 times the measured."}, "notes": ["BoltzTraP2 interpolated the bands from 180 irreducible k-points. The sums over the Fermi surface are at 300 K, without spin–orbit coupling. The plasma frequency is Drude's, unscreened. All electrons are taken to have one mean free path λ, which isn't calculated. Correlations that make electrons heavier are left out.", "These are the figures of the magnetic order that is given, and can change much with that order.", "The remaining notes are on the crystal's structure and ground state.", "r²SCAN can give a metal moments that are too large, or that the real one lacks, and can choose the wrong order.", "r²SCAN's large moments on V made several metals' volumes over 5% too large in our tests."], "values": {"plasma_frequency_eV": 3.34, "rms_fermi_velocity_1e5_m_per_s": 4.31, "resistivity_times_mean_free_path_1e-16_ohm_m2": 20.1, "lowest_plasma_frequency_eV": 2.8, "highest_plasma_frequency_eV": 3.58, "resistivity_times_mean_free_path_along_best_axis_1e-16_ohm_m2": 18.9, "resistivity_times_mean_free_path_along_worst_axis_1e-16_ohm_m2": 23.3}, "structure": {"cell": {"a": 2.666, "c": 8.027}, "sites": [["V", "2g", 0, 0, 0.2525], ["Zn", "1c", 0.5, 0.5, 0], ["Al", "1d", 0.5, 0.5, 0.5]], "relaxed_in": "r²SCAN", "starting_structure": "a calculated one from the Alexandria database"}, "ground_state": {"method": "r²SCAN", "program": "dft", "energy_above_hull_meV_per_atom": 0, "magnetic_order": "antiferromagnetic"}, "notes_on_the_results": {"notes": ["The plasma frequency is 3.58 eV in the ab plane and 2.80 along c, with a root mean square of 3.34. On their own k-mesh, these sums have 0.33 states per eV and atom at the Fermi level.", "The resistivity times λ is 18.9 × 10⁻¹⁶ Ω m² in the ab plane and 23.3 along c, with a harmonic mean of 20.1."]}, "run_times": {"this_property": ["r²SCAN single point with band energies, 3 runs (8 atoms, 768 k-points, spin-polarised): from 9 s (bands at 72 k-points) to 15 s (bands at 320 k-points) on 16 vCPUs, summing to 36 s.", "BoltzTraP2, band interpolation and Boltzmann transport, 2 runs (8 atoms, 8 bands): 5 s (72 irreducible k-points) and 5 s (180 irreducible k-points) on 4 vCPUs (Intel Xeon).", "Together these used 10 vCPU-minutes."]}}